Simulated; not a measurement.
{"formula": "LiB13C2", "space_group": "Imma", "property": "elastic stiffness", "method": {"name": "r²SCAN, from the stresses under strains of about 1% with the atoms relaxed, at 0 K", "program": "dft", "known_error": "In our tests of r²SCAN on semiconductors and insulators without moments, the bulk modulus was typically 6% from the measured one (167 crystals), and the shear modulus 4%, mostly too high (57)."}, "notes": ["The constants are the independent ones, in Voigt's notation, with x along a and y in the plane of a and b.", "The first three moduli are a polycrystal's, as Hill's means of Reuss's and Voigt's bounds, and they give the sound speeds and the Debye temperature. The hydrostatic bulk modulus is a single crystal's, in the limit of zero pressure. The minimum conductivity is Cahill's estimate of what vibrations alone would carry in the same solid fully disordered, at high temperature, and isn't the crystal's.", "An elastically stable crystal can still have unstable vibrations.", "The remaining notes are on the crystal's structure and ground state.", "The gap in r²SCAN is typically 20 to 30% too narrow, by our tests."], "caution": "Some of these results are doubtful; see the notes after them.", "values": {"bulk_modulus_GPa": 207, "shear_modulus_GPa": 87.5, "young_modulus_GPa": 230, "poisson_ratio": 0.31, "elastically_stable": true, "elastic_constants_GPa": {"C11": 505, "C12": 51.6, "C13": 104, "C22": 472, "C23": 48.1, "C33": 480, "C44": 10.4, "C55": 229, "C66": 36.6}, "density_g_per_cm3": 2.32, "hydrostatic_bulk_modulus_GPa": 206, "bulk_modulus_bounds_GPa": [206, 207], "shear_modulus_bounds_GPa": [36.4, 139], "universal_anisotropy_index": 14, "bulk_over_shear_modulus": 2.36, "young_moduli_along_x_y_z_GPa": [478, 464, 456], "linear_compressibilities_along_x_y_z_per_TPa": [1.47, 1.8, 1.58], "longitudinal_sound_speed_km_per_s": 11.8, "transverse_sound_speed_km_per_s": 6.15, "mean_sound_speed_km_per_s": 6.88, "debye_temperature_K": 1038, "minimum_lattice_thermal_conductivity_W_per_m_K": 3.4}, "structure": {"cell": {"a": 5.664, "b": 10.81, "c": 8.028}, "sites": [["Li", "4e", 0, 0.25, 0.1962], ["B", "4e", 0, 0.25, 0.8641], ["B", "8h", 0, 0.0738, 0.6772], ["B", "8h", 0, 0.1667, 0.4878], ["B", "16j", 0.1604, 0.0689, 0.3408], ["B", "16j", 0.2469, 0.0717, 0.9485], ["C", "8h", 0, 0.1193, 0.8704]], "relaxed_in": "r²SCAN", "starting_structure": "a calculated one from the Materials Project"}, "ground_state": {"method": "r²SCAN", "program": "dft", "energy_above_hull_meV_per_atom": 0, "magnetic_order": "none"}, "notes_on_the_results": {"notes": ["The crystal is so anisotropic that its polycrystal's shear modulus, and what follows from that, is only a rough guide."]}, "run_times": {"this_property": ["r²SCAN relaxation in a fixed cell for the elastic constants, 7 runs (32 atoms, 75 k-points): from 9 s (2 steps) to 14 s (5 steps) on 16 vCPUs (AMD EPYC), summing to 83 s."]}}